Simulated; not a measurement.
{"formula": "GeSbSe", "space_group": "Pnna", "property": "spin–orbit splittings at the band edges", "method": {"name": "r²SCAN with spin–orbit coupling", "program": "dft", "known_error": "In our tests on 11 semiconductors with no atom heavier than tellurium, r²SCAN's split-off energies were typically 5% under the measured ones (in Carrier and Wei, arXiv:cond-mat/0403409), while its gaps are usually too narrow, and its spin splittings have had only one test against measurement (Sakano et al., arXiv:1205.3005)."}, "notes": ["The bands, and so the gap, were made self-consistent with spin–orbit coupling, with no atom moved.", "The crystal has an inversion, which with time reversal keeps every level twofold, so no band's spins are split.", "Coordinates of k are in the reciprocal axes of the conventional cell.", "The remaining notes are on the crystal's structure and ground state.", "The gap in r²SCAN+rVV10 is typically 20 to 30% too narrow, by our tests."], "values": {"r²SCAN_gap_without_the_coupling_eV": 1.36, "r²SCAN_gap_with_the_coupling_eV": 1.33, "valence_top_at": "near k = (0.23, 0, 0)", "conduction_bottom_at": "near k = (0.25, 0.4, 0.5)", "valence_spin_splitting_meV": 0, "valence_spin_splitting_coefficient_α_eV_Å": 0, "conduction_spin_splitting_meV": 0, "conduction_spin_splitting_coefficient_α_eV_Å": 0}, "structure": {"cell": {"a": 5.364, "b": 10.746, "c": 12.353}, "sites": [["Ge", "4c", 0.25, 0, 0.2419], ["Ge", "4d", 0.68, 0.25, 0.25], ["Sb", "8e", 0.0741, 0.5995, 0.8819], ["Se", "8e", 0.075, 0.6464, 0.3803]], "relaxed_in": "r²SCAN+rVV10", "starting_structure": "a guess, made by putting other elements into another crystal's structure, and relaxing or resizing it with learned potentials"}, "ground_state": {"method": "r²SCAN+rVV10", "program": "dft", "energy_above_hull_meV_per_atom": 14, "magnetic_order": "none"}, "notes_on_the_results": {"notes": ["Without the coupling, neither edge is a threefold level that lies clear of the other bands, so no split-off energy is given."]}, "run_times": {"this_property": ["r²SCAN single point (24 atoms, 16 k-points): 13 s on 4 vCPUs (AMD EPYC).", "r²SCAN single point (24 atoms, 60 k-points): 16 s on 16 vCPUs (AMD EPYC).", "r²SCAN single point with band energies, 5 runs (24 atoms, 16 k-points): from 13 s (bands at 10 k-points) to 30 s (bands at 37 k-points) on 16 vCPUs (AMD EPYC), summing to 1.8 min.", "r²SCAN+SOC single point with band energies (24 atoms, 16 k-points, with a search for the band edges over many further k-points): 48 s on 16 vCPUs (AMD EPYC).", "Together these used 47 vCPU-minutes."]}}